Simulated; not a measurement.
{"formula": "La4SiPBr2", "space_group": "P2/m", "property": "orbital make-up of the electronic states", "method": {"name": "r²SCAN+rVV10, with Löwdin's projections of the states", "program": "our DFT code", "known_error": "In our tests on 61 crystals, our DFT code and VASP agreed within 0.05 eV on a centre and 1 point on a share nine times in ten, but another choice of orbitals often changes a share by 10 to 60% of itself, and typically moves a centre by 0.1 eV, or by 0.3 for an early metal's d and 0.7 for a metal's p."}, "notes": ["Our DFT code projects the states on free atoms' orbitals, made orthogonal by Löwdin's method, and our own script averages over energy, so counts and shares are approximate.", "A shell's centre is the mean energy of the middle 80% of its filled states, over all its element's atoms, and its marks are the means around their 10% and 90% points. Its count includes its share of the bonds, so a formally empty shell has one too.", "Energies are from the Fermi level, and states are counted down to −12 eV, or −17 for La 5d, Si 3p, P 3p and Br 4p. A shell may have gaps between its marks, so its centre is a mean and needn't be a level. Weight in a distant band can pull a mark far out, and the centre too.", "Densities of states are of both spins, and are converged to about 5%, except beside narrow peaks and in dips. Those at the Fermi level are averaged over about 0.1 eV, so beside a steep edge they take in its tail.", "The rest of the states lies in shells that aren't named, such as most elements' outer s, or in no orbital, as between the atoms. Most metals' empty p shells aren't projected on, so their neighbours' counts and shares take in part of that weight.", "The d shell of La is wide enough to take in part of the neighbours' states, so its weight in the filled states and at the Fermi level can be too high.", "The f shell of La is empty in the free atom, so its count is mixed in from other states, and its weight in the filled states and at the Fermi level depends much on the projection.", "These states are calculated without spin–orbit coupling, which would split Br 4p."], "structure": {"cell": {"a": 7.432, "b": 4.305, "c": 7.751, "beta": 108.8}, "sites": [["La", "2m", 0.2651, 0, 0.7879], ["La", "2n", 0.2416, 0.5, 0.2157], ["Si", "1a", 0, 0, 0], ["P", "1e", 0.5, 0.5, 0], ["Br", "1f", 0, 0.5, 0.5], ["Br", "1g", 0.5, 0, 0.5]], "relaxed_in": "r²SCAN+rVV10", "starting_structure": "a calculated one from the Alexandria database"}, "values": {"filled_shells": {"La 5d": {"electrons_per_atom": 2.1, "centre_eV": -2.42, "lower_mark_eV": -7.0, "upper_mark_eV": -0.3}, "La 4f": {"electrons_per_atom": 0.2, "centre_eV": -2.1, "lower_mark_eV": -6.3, "upper_mark_eV": -0.2}, "Si 3p": {"electrons_per_atom": 2.9, "centre_eV": -1.63, "lower_mark_eV": -2.1, "upper_mark_eV": -1.3}, "P 3p": {"electrons_per_atom": 3.7, "centre_eV": -2.91, "lower_mark_eV": -3.2, "upper_mark_eV": -2.4}, "Br 4p": {"electrons_per_atom": 5.2, "centre_eV": -6.24, "lower_mark_eV": -6.7, "upper_mark_eV": -5.8}}, "states_at_the_fermi_level_per_eV_per_atom": 0.48, "mean_states_per_eV_per_atom_in_ranges_from_the_fermi_level": {"−1.5 to 0 eV": 0.37, "−0.3 to 0 eV": 0.42, "0 to 0.3 eV": 0.47, "0 to 1.5 eV": 0.85}, "shares_at_the_fermi_level_percent": {"La 5d": 78, "La 4f": 11, "Si 3p": 2, "Br 4p": 2, "P 3p": 1, "the rest": 5}, "states_at_the_fermi_level_per_eV_per_atom_of_its_element": {"La 5d": 0.75, "La 4f": 0.1, "Si 3p": 0.091, "P 3p": 0.039, "Br 4p": 0.045}}, "ground_state": {"method": "r²SCAN+rVV10", "program": "our DFT code", "energy_above_hull_meV_per_atom": 0, "magnetic_order": "none"}, "notes_on_the_results": {"notes": ["Within 1.5 eV of the Fermi level the density of states, per eV and atom and averaged over about 0.1 eV, is highest (2.40) at the upper end of that range. Within 1.5 eV of the Fermi level it is lowest (0.14) at −1.10 eV."]}, "run_times": {"this_property": ["Our DFT code, r²SCAN+rVV10 single point with density of states (8 atoms, 200 k-points, 1,350-point k-mesh for the density of states): 20 s on 16 vCPUs (AMD EPYC)."]}}